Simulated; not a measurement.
{"material": "amorphous SiO₂/largely crystalline HfO₂ with an oxide layer of 50% Na and 50% Zr", "family": "dipole layers between amorphous silica and largely crystalline hafnia", "design": {"dopant": "Zr", "codopant": "Na", "share": 50}, "added_cations_1e14_per_cm2": {"Na": 3.63, "Zr": 3.63}, "method": "Learned potentials made this structure. NEP89 quenched the two films, and PET-MAD relaxed them, and then, with every mass set to 25 u, melted the middle of the stack at 5000 K, held it at 3200 K for 4.5 ps, cooled it to 1400 K in 9 ps and then to 100 K, and relaxed it. r²SCAN at 500 eV (PAW, Γ point, dipole correction) then relaxed it for up to 12 steps, towards 0.12 eV/Å. Atoms tagged 0 stayed where the potentials put them, and those tagged 2 moved as one body. The undoped stacks' and crystalline oxides' values were calculated beforehand in the DFT code, with the same PAW files. A threshold shift is the vacuum step of a blank, which is the same stack with a layer of HfO₂, less this stack's.", "check_against_measurements": "This method missed its check: for six elements, differences between mean shifts were 0.32 V off, where 0.25 was allowed and predicting no change gives 0.44. That supports a large change's direction, and not its size. The other quantities are unchecked. No measured shift was compared for Na. No measured shift was compared for Zr.", "limits": "There is no silicon channel, gate metal or fixed charge, and the layer was put at the interface by hand. The potentials have no explicit long-range electrostatics. PET-MAD's energies favour large dipoles more than r²SCAN's do, so it probably exaggerates differences between layers. The slab's free faces can set its gap. The melt's height is fixed by an assumed volume for each oxide, which the added thickness mostly repeats.", "note": "This is one small glass. Its step scatters from glass to glass by 0.6 to 1.2 V, depending on the layer, so only the mean of many is a prediction. A state's shares are as the DFT code divides it among the atoms, and another division would give other shares.", "zero_of_the_shifts": "The blank only adds HfO₂ to HfO₂, which should shift nothing, yet its vacuum step lies 0.26 ± 0.05 V from that of the stack with no layer, for an unknown cause. So the zero of these shifts is unsure by about that much, and those from the blank were mostly more negative than the measured ones.", "threshold_shift_of_all_cells_V": {"mean": -0.966, "standard_error": 0.083, "cells": 127, "mean_from_the_stack_with_no_layer": -0.701}, "r2SCAN": {"vacuum_step_hafnia_less_silica_eV": 0.332, "slab_gap_eV": 3.862, "highest_filled_state_shares": {"O": 0.95, "Si": 0.0, "Hf": 0.05, "Na": 0.0, "Zr": 0.0}, "lowest_empty_state_shares": {"O": 0.7, "Si": 0.23, "Hf": 0.0, "Na": 0.04, "Zr": 0.03}, "threshold_shift_V": -1.283, "largest_force_left_eV_per_angstrom": 0.231, "dopants": {"Na": {"effective_coordination_number": 4.28, "oxygen_bond_angstrom": 2.337, "share_of_its_oxygens_on_Si": 0.68, "share_of_its_oxygens_on_Hf": 0.21}, "Zr": {"effective_coordination_number": 4.4, "oxygen_bond_angstrom": 2.02, "share_of_its_oxygens_on_Si": 0.29, "share_of_its_oxygens_on_Hf": 0.36}}, "Si_O_Si_bridges": 45, "oxygens_on_one_Si": 6, "O_O_bonds": 0}, "structure_from_the_learned_potentials": {"cell_angstrom": [10.5, 10.5, 29.0], "elements": "O O O O Si O O Si O O O Si O O Si O O Si O O O O O O O O O O Si O Si O Si O O Si O Si O O O O Si O Si O O Si O O Si Si Si O O Si O O O O O Si Si O Si Si O Si Si Si O O O O O O O O O O Hf Hf Hf Hf Hf O Hf O O Hf Hf O O O O O O O O Hf O O O Hf Hf O Hf O O Hf Hf O Hf O O Hf O O O O O O Hf O O Hf Hf Hf O O Hf Hf Hf O Hf O O O O O O O O O Na Na Na O O O Na O Zr Zr Zr O O Zr O O O O", "tags": "010000101011000010001100101101100111011101101010101010001111111000110110212121212221211122121222221122121221111222212111122112112111222211111221111111111111111111", "positions_angstrom": [[1.927, 1.31, 7.812], [7.917, 9.385, 12.598], [3.949, 4.829, 6.041], [0.362, 1.265, 5.691], [1.901, 1.433, 6.179], [4.692, 8.739, 5.556], [2.853, 3.87, 16.042], [2.369, 4.428, 6.17], [1.654, 1.174, 12.368], [0.579, 6.617, 7.614], [0.391, 6.596, 12.398], [2.954, 4.308, 14.535], [9.398, 4.539, 7.392], [5.057, 4.369, 8.241], [8.849, 8.543, 6.236], [2.846, 0.21, 5.664], [0.73, 9.163, 12.105], [0.757, 1.27, 8.928], [10.086, 7.746, 5.515], [2.122, 8.178, 6.035], [9.583, 0.718, 11.65], [6.748, 6.467, 12.564], [7.41, 8.107, 5.603], [7.438, 3.297, 8.617], [5.26, 2.709, 10.192], [5.612, 6.641, 6.85], [4.666, 8.359, 10.019], [2.316, 7.451, 10.83], [5.364, 5.053, 6.81], [10.173, 4.012, 12.095], [3.128, 1.414, 13.107], [6.166, 9.104, 7.675], [8.04, 3.655, 7.14], [1.872, 4.564, 11.454], [10.494, 5.036, 9.694], [8.685, 8.136, 9.449], [9.86, 1.13, 8.124], [0.652, 0.185, 11.578], [4.295, 1.095, 11.897], [0.725, 2.573, 9.894], [2.357, 2.89, 5.617], [8.27, 9.628, 9.95], [6.507, 6.245, 10.998], [6.804, 4.389, 6.329], [0.568, 3.918, 10.697], [1.598, 4.3, 7.626], [4.274, 7.997, 12.669], [5.981, 8.136, 6.367], [6.947, 1.002, 11.31], [1.528, 5.65, 5.416], [5.41, 1.175, 10.715], [9.491, 1.085, 6.536], [6.113, 3.801, 9.363], [8.904, 10.156, 6.085], [3.611, 9.394, 7.862], [0.962, 7.053, 6.097], [3.238, 3.022, 13.478], [10.122, 7.766, 10.149], [7.463, 7.142, 9.989], [1.03, 0.088, 9.987], [6.77, 4.709, 10.537], [8.165, 10.366, 11.39], [3.914, 7.522, 11.189], [8.875, 8.168, 7.81], [4.966, 9.235, 8.753], [0.256, 5.11, 8.13], [4.822, 6.163, 10.875], [0.84, 5.092, 12.693], [3.306, 9.262, 6.263], [0.769, 7.743, 11.315], [5.24, 0.202, 9.464], [8.444, 2.309, 6.316], [2.563, 6.494, 23.522], [8.544, 2.241, 17.67], [2.559, 1.245, 23.525], [2.546, 7.902, 19.78], [6.061, 8.934, 23.581], [9.576, 0.087, 19.831], [4.308, 1.284, 21.571], [3.48, 0.533, 14.337], [9.562, 5.123, 22.051], [4.311, 2.537, 23.155], [0.812, 7.786, 23.152], [9.682, 3.98, 18.265], [7.81, 7.787, 23.152], [8.761, 7.418, 14.656], [0.789, 6.76, 19.418], [8.156, 7.603, 17.52], [7.81, 1.287, 21.57], [0.811, 2.536, 23.153], [0.819, 1.504, 19.447], [2.562, 8.935, 23.584], [0.909, 8.115, 17.839], [0.813, 4.008, 21.764], [0.807, 1.286, 21.569], [2.562, 3.686, 23.582], [9.56, 6.491, 23.523], [7.808, 6.536, 21.568], [4.27, 5.413, 17.895], [2.529, 9.313, 18.353], [6.059, 6.493, 23.523], [9.561, 3.682, 23.576], [7.815, 5.05, 18.004], [2.564, 10.373, 22.056], [9.674, 9.32, 17.994], [6.061, 1.244, 23.525], [6.061, 5.123, 22.052], [0.903, 0.096, 17.995], [9.565, 5.346, 19.896], [7.874, 6.646, 19.4], [4.292, 1.557, 19.475], [7.811, 9.26, 21.765], [6.061, 10.373, 22.055], [9.562, 8.931, 23.576], [6.062, 3.685, 23.579], [7.907, 1.348, 19.426], [4.309, 6.534, 21.566], [4.224, 8.175, 17.877], [7.878, 1.092, 14.437], [2.558, 5.378, 19.842], [6.012, 5.365, 19.867], [4.311, 4.008, 21.765], [4.311, 7.785, 23.153], [4.276, 0.189, 17.928], [9.58, 2.661, 19.818], [7.812, 2.537, 23.153], [5.884, 9.402, 18.294], [5.846, 4.126, 18.036], [4.311, 9.258, 21.766], [9.536, 7.872, 19.601], [2.496, 4.086, 18.117], [4.294, 6.725, 19.415], [9.563, 10.373, 22.053], [0.815, 9.259, 21.766], [2.562, 5.122, 22.052], [7.811, 4.009, 21.764], [5.969, 0.103, 19.931], [9.074, 4.222, 15.825], [2.522, 2.651, 19.716], [0.73, 5.362, 17.93], [2.612, 0.121, 19.935], [9.561, 1.241, 23.525], [0.81, 6.534, 21.568], [7.666, 10.288, 18.028], [4.138, 1.774, 16.065], [5.181, 9.977, 13.441], [8.43, 2.541, 12.529], [4.024, 5.436, 14.061], [6.197, 8.666, 14.948], [6.24, 2.591, 19.356], [4.101, 4.196, 11.742], [6.403, 5.88, 15.58], [8.121, 9.343, 14.666], [8.269, 6.158, 16.033], [7.977, 2.504, 15.819], [6.215, 3.118, 16.274], [1.429, 4.833, 14.122], [5.524, 6.891, 14.117], [0.832, 2.848, 17.874], [6.164, 7.866, 19.52], [9.42, 9.752, 16.067], [4.198, 2.903, 17.993]]}, "structure_after_r2SCAN": {"cell_angstrom": [10.5, 10.5, 29.0], "elements": "O O O O Si O O Si O O O Si O O Si O O Si O O O O O O O O O O Si O Si O Si O O Si O Si O O O O Si O Si O O Si O O Si Si Si O O Si O O O O O Si Si O Si Si O Si Si Si O O O O O O O O O O Hf Hf Hf Hf Hf O Hf O O Hf Hf O O O O O O O O Hf O O O Hf Hf O Hf O O Hf Hf O Hf O O Hf O O O O O O Hf O O Hf Hf Hf O O Hf Hf Hf O Hf O O O O O O O O O Na Na Na O O O Na O Zr Zr Zr O O Zr O O O O", "tags": "010000101011000010001100101101100111011101101010101010001111111000110110212121212221211122121222221122121221111222212111122112112111222211111221111111111111111111", "positions_angstrom": [[1.927, 1.31, 7.812], [7.98, 8.986, 12.469], [3.949, 4.829, 6.041], [0.362, 1.265, 5.691], [1.901, 1.433, 6.179], [4.692, 8.739, 5.556], [2.829, 3.279, 15.876], [2.369, 4.428, 6.17], [1.539, 1.107, 12.333], [0.579, 6.617, 7.614], [0.491, 6.548, 12.44], [2.898, 3.955, 14.46], [9.398, 4.539, 7.392], [5.057, 4.369, 8.241], [8.849, 8.543, 6.236], [2.846, 0.21, 5.664], [0.66, 9.101, 12.094], [0.757, 1.27, 8.928], [10.086, 7.746, 5.515], [2.122, 8.178, 6.035], [9.472, 0.634, 11.731], [6.568, 6.372, 12.546], [7.41, 8.107, 5.603], [7.438, 3.297, 8.617], [5.345, 2.658, 10.234], [5.612, 6.641, 6.85], [4.639, 8.509, 10.12], [2.283, 7.463, 10.766], [5.364, 5.053, 6.81], [10.202, 4.01, 12.034], [3.081, 1.2, 12.939], [6.166, 9.104, 7.675], [8.04, 3.655, 7.14], [1.924, 4.547, 11.448], [10.533, 5.041, 9.69], [8.664, 8.128, 9.455], [9.86, 1.13, 8.124], [0.536, 0.116, 11.572], [4.141, 0.923, 11.667], [0.766, 2.582, 9.864], [2.357, 2.89, 5.617], [8.28, 9.632, 9.928], [6.436, 6.254, 10.959], [6.804, 4.389, 6.329], [0.624, 3.922, 10.677], [1.598, 4.3, 7.626], [4.207, 7.821, 12.704], [5.981, 8.136, 6.367], [6.811, 0.743, 11.435], [1.528, 5.65, 5.416], [5.39, 1.08, 10.664], [9.491, 1.085, 6.536], [6.108, 3.777, 9.364], [8.904, 10.156, 6.085], [3.611, 9.394, 7.862], [0.962, 7.053, 6.097], [3.248, 2.799, 13.307], [10.079, 7.688, 10.163], [7.411, 7.161, 9.969], [0.92, 0.063, 9.977], [6.734, 4.732, 10.497], [8.106, 10.201, 11.454], [3.874, 7.514, 11.174], [8.875, 8.168, 7.81], [4.966, 9.235, 8.753], [0.256, 5.11, 8.13], [4.767, 6.192, 10.707], [0.872, 5.02, 12.704], [3.306, 9.262, 6.263], [0.747, 7.688, 11.313], [5.3, 0.253, 9.303], [8.444, 2.309, 6.316], [2.64, 5.61, 23.226], [8.524, 1.556, 17.42], [2.636, 0.361, 23.229], [2.637, 7.063, 19.469], [6.138, 8.05, 23.285], [9.632, -0.778, 19.498], [4.385, 0.4, 21.275], [3.446, 0.216, 14.078], [9.638, 4.239, 21.755], [4.388, 1.654, 22.859], [0.889, 6.902, 22.856], [9.738, 3.121, 18.165], [7.887, 6.903, 22.856], [8.68, 6.728, 14.35], [0.867, 5.936, 19.151], [8.316, 6.789, 17.188], [7.887, 0.403, 21.274], [0.888, 1.652, 22.857], [0.9, 0.625, 19.173], [2.638, 8.051, 23.288], [0.977, 7.266, 17.553], [0.889, 3.124, 21.468], [0.884, 0.402, 21.273], [2.638, 2.802, 23.286], [9.636, 5.607, 23.227], [7.885, 5.653, 21.272], [4.353, 4.594, 17.684], [2.602, 8.468, 18.032], [6.136, 5.61, 23.226], [9.638, 2.798, 23.28], [7.942, 4.227, 17.609], [2.64, 9.489, 21.76], [9.764, 8.477, 17.709], [6.138, 0.361, 23.229], [6.138, 4.239, 21.756], [0.989, -0.745, 17.688], [9.597, 4.521, 19.649], [7.954, 5.844, 19.073], [4.374, 0.663, 19.192], [7.887, 8.376, 21.469], [6.138, 9.49, 21.759], [9.638, 8.047, 23.28], [6.138, 2.801, 23.283], [7.934, 0.459, 19.128], [4.386, 5.651, 21.27], [4.255, 7.325, 17.502], [7.596, 0.275, 14.361], [2.621, 4.544, 19.586], [6.151, 4.558, 19.573], [4.388, 3.124, 21.469], [4.387, 6.901, 22.857], [4.339, -0.632, 17.568], [9.639, 1.77, 19.616], [7.888, 1.654, 22.857], [5.951, 8.566, 17.748], [5.904, 3.299, 17.862], [4.388, 8.374, 21.47], [9.61, 7.043, 19.327], [2.537, 3.262, 17.949], [4.396, 5.943, 19.129], [9.639, 9.489, 21.757], [0.892, 8.375, 21.47], [2.638, 4.239, 21.756], [7.887, 3.126, 21.468], [6.057, -0.782, 19.551], [8.729, 3.44, 14.872], [2.58, 1.771, 19.469], [0.76, 4.517, 17.712], [2.698, -0.753, 19.627], [9.638, 0.357, 23.229], [0.887, 5.65, 21.272], [7.757, 9.493, 17.638], [4.11, 1.173, 15.858], [5.39, 9.835, 13.52], [8.637, 2.645, 12.709], [3.894, 5.173, 14.04], [6.176, 8.225, 15.234], [6.3, 1.743, 19.132], [4.172, 4.184, 11.768], [6.322, 5.347, 15.34], [8.162, 8.691, 14.568], [8.226, 5.358, 15.638], [7.863, 1.782, 15.568], [6.13, 2.448, 16.006], [1.378, 4.571, 14.123], [5.369, 6.607, 14.169], [0.862, 2.017, 17.651], [6.251, 7.048, 19.045], [9.614, 9.01, 15.757], [4.255, 2.103, 17.794]]}, "run_times": ["melt and quench of 2 cells with the learned potential PET-MAD, 64 runs (162 atoms): 2,088 to 6,656 s each on 4 vCPUs (AMD EPYC, Intel Xeon).", "r²SCAN relaxation, 127 runs (162 atoms): 109 to 982 s each on 16 vCPUs (AMD EPYC, Intel Xeon).", "HSE06 single point, 4 runs (162 atoms): 477 to 1,001 s each on 16 vCPUs (AMD EPYC, Intel Xeon)."]}